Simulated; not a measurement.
{"formula": "NaTeCl6", "space_group": "C2/m", "property": "effective masses", "method": {"name": "r²SCAN+rVV10 without spin–orbit coupling or phonons, as the bare bands' conductivity masses, averaged over each edge's carriers at 300 K", "program": "The DFT code and BoltzTraP2 26.3.1", "known_error": "Our tests don't cover masses that fail their checks, or that are from a gap under 0.1 eV."}, "notes": ["The remaining notes are on the crystal's structure and ground state.", "r²SCAN+rVV10 can choose the wrong magnetic order, or give one to a crystal that really has none."], "caution": "Some of these results are doubtful; see the notes after them.", "values": {"electron_mass_mₑ": null, "hole_mass_mₑ": null}, "structure": {"cell": {"a": 6.689, "b": 10.668, "c": 6.402, "beta": 107.71}, "sites": [["Na", "2a", 0, 0, 0], ["Te", "2d", 0, 0.5, 0.5], ["Cl", "4i", 0.2595, 0, 0.7206], ["Cl", "8j", 0.212, 0.3364, 0.738]], "relaxed_in": "r²SCAN+rVV10", "starting_structure": "a calculated one from the Alexandria database"}, "ground_state": {"method": "r²SCAN+rVV10", "program": "dft", "energy_above_hull_meV_per_atom": 69, "magnetic_order": "ferromagnetic", "kind_of_order_is_decided_in_this_method": false}, "notes_on_the_results": {"notes": ["Carrier masses, by BoltzTraP2 on the DFT code's bands in r²SCAN+rVV10 without spin–orbit coupling, whose gap is 0.05 eV. They are averaged over the carriers in all of a band edge's valleys at 300 K, with one relaxation time. Below, k is in the reciprocal axes of the conventional cell. The figures in these notes are only a guide, and aren't given as values.", "Electrons, whose edge lies at Γ: 0.90 mₑ at 19° from the normal to the ab plane, 0.94 along b and 2.16 at 19° from a, with a harmonic mean of 1.14. Within the layers the mass runs from 0.90 mₑ at 19° from the normal to the ab plane to 2.16 at 19° from a, with a harmonic mean of 1.28. Their density-of-states mass, that of one band with both spins which would hold as many carriers as all their valleys do, is 0.65 mₑ. At the edge's own wavevector, the next band of its spin lies 3.87 eV higher. Among the states within 0.1 eV of the edge, that vertical distance falls to about 3.78 eV. The other spin's edge lies about 3.31 eV higher.", "Holes, whose edge lies at the zone-boundary point k = (0, 0, 0.5): 1.70 mₑ at 13° from [101], 4.44 along b and 15.5 at 11° from [10−1], with a harmonic mean of 3.42. Within the layers the mass runs from 1.70 mₑ at 13° from [101] to 15.5 at 11° from [10−1], with a harmonic mean of 3.07. Their density-of-states mass, that of one band with both spins which would hold as many carriers as all their valleys do, is 3.46 mₑ. At the edge's own wavevector, the next band of its spin lies 0.96 eV lower. Among the states within 0.1 eV of the edge, that vertical distance falls to about 0.88 eV. The other spin's edge lies about 0.87 eV lower.", "With a gap under 0.1 eV the masses are unsure, since a slight error in the levels could close it, or change a light mass greatly.", "The remaining notes are on the crystal's structure and ground state.", "The magnetic order is undecided, since a rougher run with opposed spins, which are slight within the atomic spheres, ended near or below parallel spins and wasn't followed up.", "In r²SCAN+rVV10, a gap as narrow as this crystal's is often half the real one, or less.", "By the formula's charges, its Te has a partly filled s shell, so in the real crystal those ions may split into two valences, and have no moments. In our tests the lowest forms of BaBiO₃, SrBiO₃ and BiO₂ had two Bi sites and no moments."]}, "run_times": {"this_property": ["r²SCAN+rVV10 single point with band energies, 6 runs (8 atoms, 480 k-points, spin-polarised): from 20 s (bands at 75 k-points) to 51 s (bands at 320 k-points) on 16 vCPUs (Intel Xeon), summing to 3.2 min.", "BoltzTraP2, band interpolation and Boltzmann transport (8 atoms, 2 bands, 596 irreducible k-points): 5 s on 4 vCPUs (AMD EPYC).", "Together these used 51 vCPU-minutes."]}}